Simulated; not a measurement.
{"material": "perovskite NdScO₃, stress-free", "wanted": "its permittivity, soft modes and gap, as a capacitor's dielectric", "series": ["perovskite AScO₃, stress-free: A changes", "perovskite NdMO₃, stress-free: M changes"], "method": "Plane-wave PAW DFT in VASP 6.6.1 (a patched build, r10), at 0 K and without spin, in a neutral periodic cell, Nd₄Sc₄O₁₂. It has a cutoff of 600 eV, mostly the GW potentials, a correction for Pulay stress, and 16 k-points, moved a quarter of a step off Γ. The 4f shell of Nd is held in the core. The learned potential PET-MAD searched for distortions from 34 shaken starts, and PBEsol relaxed its lowest minimum. Each functional relaxed the atoms and the lattice itself, and went on downhill wherever a vibration at Γ was unstable, alone or with a strain, whose stiffness was taken from the learned potential. So only distortions with this cell's period were tried. Force constants are by central differences: along all 57 directions in PBEsol, and along the soft and polar ones (8 in r²SCAN+rVV10 and 8 in the LDA) in the others, with PBEsol's between the rest. Optical permittivities and Born charges are by perturbation theory, which VASP doesn't have for meta-GGAs. So each permittivity that is labelled r²SCAN+rVV10 has that functional's structure and forces, but PBEsol's optical part and Born charges on that structure. For fields of 1 MV/cm, the atoms are relaxed at fixed strain under the field's forces on their zero-field Born charges, with the symmetry that the field leaves. Gaps are on a finer mesh through Γ. A hybrid's is for the r²SCAN+rVV10 structure, as PBEsol's gap there plus the hybrid's change from it on a coarse mesh. The dielectric-dependent hybrid is PBE0 with its share of exact exchange set to 1 over PBEsol's mean optical permittivity there.", "definitions": "Permittivities are relative and at fixed strain, for one domain with classical ions at 0 K, and have no part from moving walls, hopping defects or carriers. a, b and c are the conventional axes of the ideal perovskite structure, as this cell deforms them. Where it shears them, values along a, b and c are along the three perpendicular directions that lie nearest to them. A mean is a third of the trace. A numerical range is for every force constant being 0.1 eV/Å² stiffer or softer, and a permittivity is given as over a value where a direction that carries a dipole is too flat to resolve. The permittivity between two fields is the change in electric displacement over the change in field, each applied to the relaxed cell. An axis's soft mode is the lowest transverse vibration that gives at least a tenth of the ions' permittivity along it, or else the one that gives most. Where several give about a tenth, a slight change in the forces can change which that is. A negative frequency is an imaginary one. A polar distortion is one that allows a polarisation which the ions on their ideal sites wouldn't, and may be only a dopant's off-centring. Shifts are from the nearest ideal sites, less the anions' mean shift. Their polarisation has no part from the electrons, and includes that of the atoms that move around a dopant or vacancy, which isn't ferroelectricity. Space groups hold within 0.012 Å, and coordinations are Hoppe's effective ones. A cell's framework is the bonds of the cations on Sc's sites, up to 1.3 times each one's mean length. The cell counts as its phase while it keeps most of the ideal framework's bonds, gains few others, and keeps roughly its shape, so it may be tilted, distorted, or rebuilt around a dopant.", "known_errors": ["Against measurements, where the first method is judged by marks that were set beforehand. In these checks alone, a cell with any polar distortion counts as having a 1/ε of 0, since none of the measured crystals is ferroelectric.", "1/ε of zirconates, hafnates, scandates and like perovskites at room temperature, in r²SCAN+rVV10, PBEsol and the LDA: 22 values are off by a mean 10%, 13% and 11%, or with signs −2.5%, −8% and −2.3% (mark 20%). That passes.", "1/ε between undoped oxides or their axes, in r²SCAN+rVV10, PBEsol and the LDA: 20 changes are off by 23%, 24% and 26% of their mean size (mark 50%); the sign is right in 20, 20 and 20 of 20 (mark 80%). That passes. Scored again afterwards, with each polar cell's own permittivity: 20 changes are off by 24%, 26% and 26% of their mean size; the sign is right in 20, 19 and 20 of 20.", "The permittivity in a field has no check against measurements for such oxides.", "Undoped oxides' soft modes at room temperature, in r²SCAN+rVV10, PBEsol and the LDA: 11 values are off by a mean 17%, 27% and 15%, or with signs −14%, −27% and −9% (mark 15%). That misses.", "Undoped oxides' lattice constants at room temperature, in r²SCAN+rVV10, PBEsol and the LDA: 12 values are off by a mean 0.2%, 0.3% and 1.2%, or with signs −0.2%, −0.3% and −1.2% (mark 0.5%). That passes.", "Undoped oxides' optical permittivity, which for the first method is PBEsol's on its structure, in r²SCAN+rVV10, PBEsol and the LDA: 7 values are off by a mean 15%, 16% and 15%, or with signs 15%, 16% and 15% (mark 10%). That misses.", "Undoped oxides' gaps, mostly optical ones, in HSE06, the dielectric-dependent hybrid, r²SCAN+rVV10, PBEsol and the LDA: 18 values are off by a mean 8%, 6%, 29%, 42% and 40%, or with signs −2.6%, 3.0%, −29%, −42% and −40% (mark 10%); 11 changes are off by 38%, 20%, 38%, 48% and 43% of their mean size (mark 50%); the sign is right in 10, 11, 10, 9 and 10 of 11 (mark 80%). That passes.", "A ferroelectric cell's permittivity is that of one frozen domain. So a dopant or strain that makes it more polar can lower it here, and yet raise it at room temperature, by bringing the Curie point nearer. No such permittivity has a check against measurements.", "A finer k-mesh moved a soft mode's force constant by up to 0.1 eV/Å² in rutile, anatase and SrTiO₃, which is about 3% of a permittivity of 100, and 30% of one of 1,000. Equivalent axes can differ by as much. Four cases were repeated whole on finer meshes, which moved their gaps by under 1%.", "In the first 63 repeats in Quantum ESPRESSO, with other potentials, PBEsol's 1/ε differed by a median 3%. Soft crystals differed more: KTaO₃'s permittivity was about 330 here and 2,500 there, and BaO's 109 and 75.", "The learned potential slightly favours polar forms. Of the first 135 cells that were searched again from another seed, two ended lower, by 1 and 4 meV per formula unit. "], "static_permittivity_along_a_b_c": {"r²SCAN+rVV10": [24.0, 24.0, 23.9], "PBEsol": [25.1, 25.1, 25.4], "LDA": [23.7, 23.7, 23.6]}, "mean_static_permittivity": {"r²SCAN+rVV10": 23.9, "PBEsol": 25.2, "LDA": 23.7}, "principal_static_permittivities": {"r²SCAN+rVV10": [22.2, 23.9, 25.7], "PBEsol": [23.1, 25.4, 27.0], "LDA": [21.9, 23.6, 25.6]}, "optical_permittivity_along_a_b_c": {"PBEsol on the r²SCAN+rVV10 structure": [5.04, 5.04, 4.81], "PBEsol": [5.04, 5.04, 4.79], "LDA": [5.05, 5.05, 4.81]}, "along c (the most polarisable axis in PBEsol)": {"static_permittivity's_numerical_range": {"r²SCAN+rVV10": [23.5, 24.4], "PBEsol": [24.9, 25.9], "LDA": [23.2, 24.1]}, "permittivity_between_fields_of_±1_MV_per_cm": {"r²SCAN+rVV10": 23.8, "PBEsol": 25.3, "LDA": 23.6}, "polarisation_gained_in_each_field_uC_per_cm2": {"r²SCAN+rVV10": [2.02, 2.02], "PBEsol": [2.15, 2.15], "LDA": [2.0, 2.0]}, "energy_stored_in_each_field_J_per_cm3": {"r²SCAN+rVV10": [1.0, 1.0], "PBEsol": [1.08, 1.08], "LDA": [1.0, 1.0]}}, "soft_mode_along_a_b_c_per_cm": {"r²SCAN+rVV10": [172, 172, 153], "PBEsol": [168, 168, 147], "LDA": [174, 174, 157]}, "its_share_of_the_ions'_permittivity": {"r²SCAN+rVV10": [0.28, 0.28, 0.53], "PBEsol": [0.28, 0.28, 0.52], "LDA": [0.28, 0.28, 0.52]}, "the_cell's_lowest_and_highest_optical_vibration_per_cm": {"PBEsol": [89, 660]}, "gap_eV": {"r²SCAN+rVV10": 4.92, "PBEsol": 4.37, "LDA": 4.34, "HSE06": 6.16, "dielectric-dependent hybrid": 6.43}, "dielectric-dependent_hybrid's_share_of_exact_exchange": 0.202, "space_group": {"r²SCAN+rVV10": "Pnma", "PBEsol": "Pnma", "LDA": "Pnma"}, "a_b_c_A": {"r²SCAN+rVV10": [4.013, 4.013, 3.996], "PBEsol": [4.0, 4.0, 3.985], "LDA": [3.969, 3.969, 3.946]}, "angles_deg": {"r²SCAN+rVV10": [90.0, 90.0, 92.2], "PBEsol": [90.0, 90.0, 92.3], "LDA": [90.0, 90.0, 92.3]}, "volume_per_formula_unit_A3": {"r²SCAN+rVV10": 64.31, "PBEsol": 63.71, "LDA": 62.1}, "mean_polar_shift_of_Sc_along_a_b_c_A": {"r²SCAN+rVV10": [0.0, 0.0, 0.0], "PBEsol": [0.0, 0.0, 0.0], "LDA": [0.0, 0.0, 0.0]}, "mean_angle_at_the_anions_that_join_octahedra_deg": {"r²SCAN+rVV10": 145.7, "PBEsol": 145.2, "LDA": 145.5}, "what_explains_them_in_r²SCAN+rVV10": {"by_element": {"Nd": {"mean_bond_A": 2.459, "shortest_bond_A": 2.334, "coordination": 6.5, "largest_shift_A": 0.33, "mean_PBEsol_born_charge_along_a_b_c_e": [4.14, 4.14, 3.67]}, "Sc": {"mean_bond_A": 2.097, "shortest_bond_A": 2.087, "coordination": 6.0, "largest_shift_A": 0.0, "mean_PBEsol_born_charge_along_a_b_c_e": [4.06, 4.06, 4.01]}, "O": {"largest_shift_A": 0.64, "mean_PBEsol_born_charge_along_a_b_c_e": [-2.73, -2.73, -2.56]}}, "framework's_bonds": {"ideal": 24, "lost": 0, "new": 0}, "valence_edge": {"over_the_mean_potential_at_the_oxygen_cores_eV": 121.5, "elements'_shares": {"O": 0.96}}, "conduction_edge": {"over_the_mean_potential_at_the_oxygen_cores_eV": 126.42, "elements'_shares": {"Sc": 0.78, "Nd": 0.12, "O": 0.1}}}, "wholly_in_r²SCAN+rVV10": {"method": "The same structure and force constants, with r²SCAN+rVV10's own optical permittivity and Born charges, from finite fields on a k-mesh of their own. In tests in PBEsol, such meshes made the optical permittivity 2 to 3% too low.", "static_permittivity_along_a_b_c": [23.2, 23.2, 23.3], "optical_permittivity_along_a_b_c": [4.61, 4.61, 4.4]}, "r²SCAN+rVV10_structure": {"cell_A": [[3.936, 3.936, 0.0], [4.088, -4.088, 0.0], [0.0, 0.0, -7.993]], "fractional_positions": {"Nd": "0.0151 0.9441 0.5000; 0.9849 0.0559 0.0000; 0.4849 0.4441 0.5000; 0.5151 0.5559 0.0000", "Sc": "0.0000 0.5000 0.7500; 0.0000 0.5000 0.2500; 0.5000 0.0000 0.7500; 0.5000 0.0000 0.2500", "O": "0.8924 0.5390 0.5000; 0.1076 0.4610 0.0000; 0.1987 0.2000 0.6933; 0.6076 0.0390 0.5000; 0.1987 0.2000 0.3067; 0.3924 0.9610 0.0000; 0.3013 0.7000 0.6933; 0.3013 0.7000 0.3067; 0.6987 0.3000 0.8067; 0.8013 0.8000 0.8067; 0.6987 0.3000 0.1933; 0.8013 0.8000 0.1933"}}, "run_times": ["a search with the learned potential PET-MAD, 3 runs (10 to 20 atoms): 27 to 113 s each on 16 vCPUs (AMD EPYC).", "PBEsol relaxation in VASP, 6 runs (10 to 20 atoms): 34 to 240 s each on 16 vCPUs (AMD EPYC, Intel Xeon).", "PBEsol forces on displaced atoms in VASP, 2 runs (20 atoms): 713 to 831 s each on 16 vCPUs (AMD EPYC).", "r²SCAN+rVV10 relaxation in VASP, 3 runs (10 to 20 atoms): 574 to 929 s each on 16 vCPUs (AMD EPYC).", "PBEsol permittivity and Born charges by perturbation theory in VASP, 2 runs (20 atoms): 1,063 to 1,235 s each on 16 vCPUs (AMD EPYC).", "r²SCAN+rVV10 forces on displaced atoms in VASP, 2 runs (20 atoms): 589 to 782 s each on 16 vCPUs (AMD EPYC).", "r²SCAN+rVV10 relaxation under constant forces in VASP (20 atoms): 705 s on 16 vCPUs (AMD EPYC).", "r²SCAN+rVV10 levels on a fine mesh in VASP (20 atoms): 354 s on 16 vCPUs (AMD EPYC).", "PBEsol relaxation under constant forces in VASP (20 atoms): 199 s on 16 vCPUs (AMD EPYC).", "PBEsol levels on a fine mesh in VASP, 4 runs (10 to 20 atoms): 80 to 183 s each on 16 vCPUs (AMD EPYC, Intel Xeon).", "LDA relaxation in VASP, 3 runs (10 to 20 atoms): 53 to 249 s each on 16 vCPUs (AMD EPYC, Intel Xeon).", "LDA forces on displaced atoms in VASP (20 atoms): 452 s on 16 vCPUs (AMD EPYC).", "LDA permittivity and Born charges by perturbation theory in VASP (20 atoms): 1,003 s on 16 vCPUs (AMD EPYC).", "LDA relaxation under constant forces in VASP (20 atoms): 240 s on 16 vCPUs (AMD EPYC).", "LDA levels on a fine mesh in VASP (20 atoms): 182 s on 16 vCPUs (AMD EPYC).", "HSE06 single point in VASP, 3 runs (10 to 20 atoms): 323 to 610 s each on 32 vCPUs (AMD EPYC).", "dielectric-dependent hybrid single point in VASP (20 atoms): 463 s on 32 vCPUs (AMD EPYC).", "r²SCAN+rVV10 permittivity and Born charges in finite fields in VASP (20 atoms): 1,506 s on 32 vCPUs (AMD EPYC)."]}